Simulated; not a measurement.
{"formula": "CrON", "space_group": "C2/m", "property": "electronic permittivity and Born charges", "method": {"name": "HSE06 perturbation theory, with the ions held, on the structure from r²SCAN, in its magnetic order and averaged over that order's domains", "program": "dft", "known_error": "In our tests of HSE06 on 15 magnetic insulators, beside four in which it gave no value or didn't finish, the electronic permittivity was typically 6% from the measured one, and no crystal's mean error was much over 10%, except in two compounds of Eu, whose values were 20 and 51% too high."}, "notes": ["The indices and the reflectance, at normal incidence, hold well below the gap and above the vibrations, and the polarisability is by Clausius and Mossotti's relation. A single permittivity is a mean over directions, and the single index and the reflectance follow from the mean electronic permittivity. The principal indices are listed lowest first, and the birefringence is their spread.", "Tensors have x along a and y in the plane of a and b, and a Born tensor is that of the atom at its site's listed position, with a row for each direction of the field.", "The structure's stability wasn't tested in HSE06.", "The remaining notes are on the crystal's structure and ground state.", "r²SCAN can choose the wrong magnetic order, or give one to a crystal that really has none."], "caution": "Some of these results are doubtful; see the notes after them.", "structure": {"cell": {"a": 6.5, "b": 2.97, "c": 5.249, "beta": 83.42}, "sites": [["Cr", "4i", 0.1792, 0, 0.2602], ["O", "4i", 0.1339, 0, 0.6339], ["N", "4i", -0.0942, 0.5, -0.0389]], "relaxed_in": "r²SCAN", "starting_structure": "a calculated one from the Alexandria database"}, "values": {"electronic_permittivity": 12.3, "refractive_index": 3.51, "principal_refractive_indices": [3.318, 3.355, 3.834], "birefringence": 0.517, "reflectance_below_the_gap": 0.31, "electronic_polarisability_Å3_per_formula_unit": 4.75, "electronic_permittivity_tensor": [[14.6, 0, -0.4], [0, 11.3, 0], [-0.4, 0, 11.1]], "born_charges_e": [{"site": "Cr", "mean": 3.49, "tensor": [[3.11, 0, 0.01], [0, 3.75, 0], [0.02, 0, 3.6]]}, {"site": "O", "mean": -2.3, "tensor": [[-2.64, 0, -0.07], [0, -1.69, 0], [-0.11, 0, -2.58]]}, {"site": "N", "mean": -1.18, "tensor": [[-0.47, 0, 0.06], [0, -2.06, 0], [0.08, 0, -1.02]]}]}, "ground_state": {"method": "r²SCAN", "program": "dft", "energy_above_hull_meV_per_atom": 411, "magnetic_order": "antiferromagnetic"}, "notes_on_the_results": {"notes": ["Those differ slightly, which adds to the error of any difference between the runs, and can by itself fail a check.", "The field's first k-mesh was too coarse, so HSE06's response is from a finer one.", "Where the gap without exact exchange is narrow or closed, as it is here, HSE06's electronic permittivity can be far off.", "The remaining notes are on the crystal's structure and ground state.", "Another structure of this formula, one from Alexandria in space group I4/mmm, lies 108 meV per atom below the crystal.", "Without a U, the gap in r²SCAN of a compound with moments on an open d shell can be several times too narrow."]}, "run_times": {"this_property": ["HSE06 single point (12 atoms, 84 k-points, spin-polarised): 32 s on 16 vCPUs (Intel Xeon).", "HSE06 DFPT permittivity and Born charges with their ground state (12 atoms, 84 k-points, spin-polarised): 30 min on 16 vCPUs (AMD EPYC).", "PBEsol+U single point, 7 runs (12 atoms, spin-polarised): from 5 s (60 k-points, light settings) to 16 s (96 k-points) on 4 vCPUs (AMD EPYC), summing to 79 s.", "PBEsol+U single point (12 atoms, 396 k-points, spin-polarised): 8 s on 16 vCPUs (AMD EPYC).", "PBEsol+U search for the lowest filling of the orbitals, 2 runs (12 atoms, 36 k-points, spin-polarised, light settings): 3 to 23 s each on 4 vCPUs (AMD EPYC).", "PBEsol+U single point with band energies, 3 runs (12 atoms, 396 k-points, spin-polarised): from 9 s (bands at 45 k-points) to 26 s (bands at 645 k-points) on 16 vCPUs (AMD EPYC), summing to 48 s.", "HSE06 DFPT permittivity and Born charges with their ground state (12 atoms, 320 k-points, further k-points of its own for the field's response, spin-polarised): 17 min on 32 vCPUs (AMD EPYC).", "Together these used 18 vCPU-hours."]}}